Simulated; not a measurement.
{"formula": "Sn3Sb", "space_group": "P4/mmm", "property": "Mössbauer parameters", "of": {"nucleus": "121Sb"}, "method": {"name": "r²SCAN+rVV10", "program": "dft", "known_error": "In our tests its isomer shifts missed 16 measured ones by 0.5 mm/s on average, and its quadrupole couplings missed 83 measured ones of various elements, three of them Sb's, by 10% in the median."}, "notes": ["The parameters are for atoms at rest. Velocities are for the γ ray of 37.13 keV. The coupling is eQVzz, for the ground level's tabulated quadrupole moment Q of −543 mb (Stone, IAEA, INDC(NDS)-0833, 2021).", "The isomer shift is against InSb, from the density at the nucleus by a straight line that is fitted to the measured shifts of 16 sites. In our tests that line put InSb itself at +0.47 mm/s, and not at zero. How well it ranks similar crystals hasn't been tested.", "Spin–orbit coupling is left out, which can move the gradients at and beside Sn and Sb. In our tests it moved some heavy elements' by next to nothing, and Bi's in Bi₂Se₃ by over half."], "caution": "Some of these results are doubtful; see the notes after them.", "structure": {"cell": {"a": 4.314, "c": 6.085}, "sites": [["Sn", "1a", 0, 0, 0], ["Sn", "1b", 0, 0, 0.5], ["Sn", "1c", 0.5, 0.5, 0], ["Sb", "1d", 0.5, 0.5, 0.5]], "relaxed_in": "r²SCAN+rVV10", "starting_structure": "a calculated one from the Alexandria database"}, "values": {"sites": {"Sb": {"isomer_shift_mm_per_s": -1.54, "quadrupole_coupling_mm_per_s": -0.41}}}, "ground_state": {"method": "r²SCAN+rVV10", "program": "dft", "energy_above_hull_meV_per_atom": 60, "magnetic_order": "none"}, "notes_on_the_results": {"notes": ["At Sb, a coarser mesh of k-points changes the quadrupole coupling by 0.12 mm/s.", "So its gradient, in 10²¹ V/m², isn't given as a value: Vzz = +0.93 along c (towards a neighbouring Sn) and η = 0.", "By Löwdin's projections, Sb's valence shell holds 1.67 s and 3.30 p electrons, of which the p orbital along the axis of Vzz holds 1.09 electrons, and the two across it 1.10 each on average. These counts move charge from anions to cations, so they compare only between sites with like neighbours, and to about 0.03 electron. In our tests an imbalance of under 0.2 electron followed the gradient poorly. In a few test crystals an s electron was worth about −19 mm/s of shift, and a p electron +1."]}, "run_times": {"this_property": ["r²SCAN+rVV10 single point with electric field gradients, 2 runs (4 atoms): 9 s (3,528 k-points) and 16 s (8,788 k-points) on 16 vCPUs (AMD EPYC).", "r²SCAN+rVV10 single point (4 atoms, 1,936 k-points): 22 s on 4 vCPUs (AMD EPYC).", "Together these used 8.1 vCPU-minutes."]}}